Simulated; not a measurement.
{"material": "amorphous Al₅₅Si₄₅ oxynitride with 29% N", "nominal_atomic_percent": {"Al": 21.94, "N": 17.43, "O": 42.67, "Si": 17.95}, "how_its_cells_were_made": "The learned potential PET-MAD-S 1.6 cooled 6 melts of about 99 atoms (starting temperature 3600 to 4200 K) at 80 to 92 K/ps, with its pressure corrected to DFT's, to 45% of their starting temperature, and then to 300 K in a few ps. VASP, in r²SCAN+rVV10 without spin, then relaxed each glass's atoms and volume at 0 K. Springs kept the hot anions from pairing. So fast a quench leaves more disorder than a real glass has, and the composition may really crystallise or unmix.", "cells": 6, "density": {"method": "The volume that VASP's r²SCAN+rVV10 gave after the learned potential's quench.", "known_error": "It was 4% from the measured density (root mean square) in 45 oxide glasses and dense films.", "g_per_cm3": 2.91}, "thermal_conductivity": {"method": "Calculated by the harmonic theory of Allen and Feldman, in r²SCAN+rVV10 without spin, by our plane-wave PAW DFT code. That relaxed each cell's atoms again at its volume, to 0.003 eV/Å, and found its force constants by perturbation theory, at 500 eV and Γ. They were interpolated to 4×4×4 wavevectors, with the long-ranged forces of the Born charges. A mode's diffusivity sums its couplings to the others by the heat flux, and we gave that sum's delta function a Gaussian's standard deviation of 1.6 meV, which is four spacings of the lower half of the modes. The modes have Bose–Einstein statistics, and the structure is frozen at every temperature. Anharmonicity, the long free paths of sound waves, any electrons' heat and a film's interfaces are left out.", "known_error": "It usually reads low, and it failed its check on films. For about 55 bulk oxide glasses at room temperature, it gave a median 0.8 of the measured value, and 0.65 to 1.1 for eight in ten. About a quarter of those were measured as diffusivities, which we multiplied by our own heat capacities. For 19 oxide and nitride films the median was 0.8 too, but that range was 0.5 to 1.6, and it predicted the changes between one laboratory's films no better than assuming none. In–Zn and In–Ga–Zn oxides read 0.45 to 0.75, and no oxide of Hf or Zr could be checked. Other temperatures are nearly unchecked, and the cold values can be much lower still, as Si₃N₄'s was at 100 K.", "numerical_tests": "In tests on three to fourteen oxide cells each, other k-points, a higher cutoff or HSE06 moved the value at 300 K by under 2%. Twice the atoms moved Al₂O₃'s by 2%, and SiO₂'s by −1 ± 8%. VASP's force constants, with our own sum, agreed within 3% in two cells.", "cautions": ["Some of these results are doubtful; see the notes after them."], "at_300_k_w_per_m_k": 1.27, "its_standard_error_over_the_cells": 0.03, "by_cell_at_300_k_w_per_m_k": {"1": 1.26, "2": 1.25, "3": 1.32, "4": 1.37, "5": 1.2, "6": 1.2}, "thermal_diffusivity_at_300_k_mm2_per_s": 0.582, "by_temperature_w_per_m_k": {"100 K": 0.507, "150 K": 0.787, "200 K": 0.997, "250 K": 1.15, "300 K": 1.27, "400 K": 1.42, "500 K": 1.51, "600 K": 1.57}, "notes_on_the_results": {"cautions": ["In cells 1, 3, 4 and 6, halving or doubling the Gaussian changes the value at 100 K by 11 to 12%."]}}, "minimum_thermal_conductivity": {"method": "Cahill and Pohl's formula, for comparison, with the speeds of sound from Voigt's averages of VASP's r²SCAN+rVV10 elastic constants. For those a learned potential proposed how the ions follow a strain.", "known_error": "For about 75 oxides and nitrides, the value at 300 K was a median 1.0 times the measured one, and 0.7 to 1.6 for eight in ten. Such cells' Young's moduli average about a fifth under the measured ones, so the speeds are probably a tenth low.", "longitudinal_and_transverse_speeds_km_per_s": [8.22, 4.62], "at_300_k_w_per_m_k": 1.4, "at_high_temperature_w_per_m_k": 1.9}, "thermodynamics": {"method": "Our harmonic sums over the same r²SCAN+rVV10 modes of our DFT code, at constant volume.", "known_error": "They weren't checked against measurements. They leave out anharmonicity, expansion, the glass transition and the configurational entropy.", "heat_capacity_j_per_g_k": {"100 K": 0.218, "150 K": 0.381, "200 K": 0.525, "250 K": 0.647, "300 K": 0.748, "400 K": 0.894, "500 K": 0.988, "600 K": 1.05}, "vibrational_entropy_at_300_k_j_per_k_and_mole_of_atoms": 12.5, "zero_point_energy_mev_per_atom": 99.6}, "vibrations": {"method": "Our sums over the same harmonic r²SCAN+rVV10 modes and Allen–Feldman diffusivities of our DFT code, with the cells pooled. A participation ratio is 1 where all atoms share a mode's energy equally.", "known_error": "They weren't checked against measurements. In four cells of various glasses, VASP's wavenumbers agreed within about 5 cm⁻¹ (root mean square). So small a cell describes the lowest band poorly, and overstates a localised mode's participation ratio.", "columns": ["per cent of the modes", "their mean diffusivity in mm²/s", "per cent of the conductivity at 300 K", "their mean participation ratio at Γ", "per cent of the infrared intensity at Γ, by the Born charges of every cell"], "by_wavenumber_per_cm": {"0 to 100": [2.2, 1.449, 8.9, 0.34, 0.2], "100 to 200": [10.5, 0.8, 22.7, 0.48, 1.1], "200 to 300": [13.7, 0.683, 23.6, 0.47, 2.7], "300 to 400": [13.8, 0.606, 18.8, 0.48, 5.7], "400 to 500": [11.2, 0.484, 10.6, 0.46, 8.3], "500 to 600": [9.6, 0.406, 6.4, 0.41, 8.1], "600 to 700": [9.0, 0.326, 3.9, 0.34, 12.2], "700 to 800": [8.5, 0.247, 2.3, 0.27, 14.8], "800 to 900": [6.7, 0.215, 1.2, 0.19, 16.2], "900 to 1000": [5.7, 0.197, 0.7, 0.13, 12.9], "1000 to 1100": [6.0, 0.213, 0.6, 0.14, 11.8], "1100 to 1200": [2.9, 0.211, 0.2, 0.08, 5.2], "1200 to 1300": [0.3, 0.077, 0.0, 0.02, 0.7]}}, "dielectric_response": {"method": "Perturbation theory in r²SCAN+rVV10 by our DFT code, on a shifted 2×2×2 mesh, with the ions' part from the harmonic modes at Γ. One soft mode can dominate that part in a cell, so these are medians over every cell.", "known_error": "These weren't themselves checked against measurements. In 356 oxide cells both constants were a median 2% above those of a method in VASP, whose static constant erred by about 25% against measured oxides. That one was 1.6 to 1.8 times too high for five of nine films with much La or Zr, and only 0.4 to 0.6 of the four highest measured constants, those of Nb₂O₅, SrTa₂O₆, LaLuO₃ and a bismuth borate.", "electronic_dielectric_constant": 3.04, "static_dielectric_constant": 7.28, "mean_born_charges_e": {"Al": 2.74, "N": -2.16, "O": -1.86, "Si": 3.15}}, "run_times": ["r²SCAN+rVV10 relaxation, perturbation theory with a field and Allen–Feldman sums in our DFT code, 6 runs (98 to 100 atoms): 290 to 453 s each on 16 vCPUs (AMD EPYC)."]}